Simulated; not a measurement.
{"formula": "Sc2Ni2Si", "space_group": "Immm", "property": "Bader charges", "method": {"name": "r²SCAN, with Bader's analysis of the density", "program": "our DFT code", "known_error": "In our tests on over 100 crystals, our DFT code's and VASP's mean charges of an element differed by 0.01 e in the median, and by about 0.3 e at most, in perchlorates, where our DFT code's match a calculation with all the electrons."}, "notes": ["A Bader charge is not an oxidation state: in a salt it's usually smaller, and in an alloy it also counts how the atoms share the space.", "Our own script averages the atoms' charges, and gives any maximum of the density on a bond between two like atoms of a non-metal or metalloid to those atoms.", "Electrons between the atoms, as in an electride, count as an atom's unless the density has a maximum there."], "values": {"mean_charges_e": {"Sc": 1.53, "Ni": -1.15, "Si": -0.77}, "mean_basin_volumes_Å3": {"Sc": 11.2, "Ni": 17.3, "Si": 19.4}}, "structure": {"cell": {"a": 3.912, "b": 4.972, "c": 7.848}, "sites": [["Sc", "4i", 0, 0, 0.3026], ["Ni", "4g", 0, 0.2578, 0], ["Si", "2b", 0, 0.5, 0.5]], "relaxed_in": "r²SCAN", "starting_structure": "a calculated one from the Alexandria database"}, "ground_state": {"method": "r²SCAN", "program": "our DFT code", "energy_above_hull_meV_per_atom": 20, "magnetic_order": "none"}, "run_times": {"this_property": ["Our DFT code, r²SCAN single point with Bader charges (5 atoms, 1,280 k-points): 20 s on 4 vCPUs (AMD EPYC)."]}}